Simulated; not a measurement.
{"formula": "Ti3Mn2In", "space_group": "P4/mmm", "property": "magnetic ground state among collinear orders", "method": {"name": "r²SCAN", "program": "dft", "known_error": "On metals of V to Ni other than oxides and halides in our tests, it told rightly whether a magnet has a net moment or is an antiferromagnet in 82 of 96, made strong magnets' net moments 14% too large on average, and gave moments to 13 of 22 that have no magnetic order. Its competing phases and elements may have used any of our builds. Put on one zero, their energies agreed within 0.13 meV per atom in nine of ten, but about one magnetic run in fifty ended in another state."}, "values": {"magnetic_order": "none", "kind_of_order_is_decided_in_this_method": true, "net_moment_μB_per_formula_unit": 0.0}, "structure": {"cell": {"a": 3.057, "c": 9.637}, "sites": [["Ti", "1a", 0, 0, 0], ["Ti", "2g", 0, 0, 0.2916], ["Mn", "2h", 0.5, 0.5, 0.1591], ["In", "1d", 0.5, 0.5, 0.5]], "relaxed_in": "r²SCAN", "starting_structure": "a calculated one from the Open Quantum Materials Database"}, "ground_state": {"method": "r²SCAN", "program": "dft", "energy_above_hull_meV_per_atom": 46}, "notes_on_the_results": {"notes": ["This is the lowest state found from 15 collinear starts. With the two compared states relaxed and with the full k-points, the best magnetic state is antiferromagnetic, with moments of up to 3.0 μB, and lies 17.6 meV per Mn higher."]}}